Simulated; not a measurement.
{"formula": "C13H10N2O", "space_group": "P2_1", "property": "electric field gradients and quadrupole couplings", "method": {"name": "r²SCAN+rVV10", "program": "dft", "known_error": "In our tests on 74 crystals, 83 quadrupole couplings of various elements lay typically 10% from the measured ones, and within 25% four times in five, though small ones can be far off."}, "notes": ["The gradients are for atoms at rest. Vzz is the tensor's principal value of largest size. A coupling is the size of eQVzz/h, for the isotope's tabulated quadrupole moment Q (Stone, IAEA, INDC(NDS)-0833, 2021). A site's number counts its element's sites in the structure's order.", "Our tests had no ²H, and no ¹⁴N in a molecule. Where water or a CH₃, NH₃ or NH₄ group turns, a measured coupling is an average, and can be far smaller.", "The remaining notes are on the crystal's structure and ground state.", "In a crystal of molecules, the gap in r²SCAN+rVV10 was typically 35 to 45% narrower than by G₀W₀ in our tests."], "caution": "Some of these results are doubtful; see the notes after them.", "values": {"sites": {"C1": {"Vzz_1e21_V_per_m2": 2.29, "asymmetry": 0.15}, "C2": {"Vzz_1e21_V_per_m2": -1.23, "asymmetry": 0.93}, "C3": {"Vzz_1e21_V_per_m2": 2.8, "asymmetry": 0.26}, "C4": {"Vzz_1e21_V_per_m2": -3.4, "asymmetry": 0.04}, "C5": {"Vzz_1e21_V_per_m2": -2.12, "asymmetry": 0.35}, "C6": {"Vzz_1e21_V_per_m2": 3.08, "asymmetry": 0.14}, "C7": {"Vzz_1e21_V_per_m2": -2.21, "asymmetry": 0.32}, "C8": {"Vzz_1e21_V_per_m2": 1.94, "asymmetry": 0.37}, "C9": {"Vzz_1e21_V_per_m2": 2.34, "asymmetry": 0.25}, "C10": {"Vzz_1e21_V_per_m2": -2.73, "asymmetry": 0.06}, "C11": {"Vzz_1e21_V_per_m2": 2.5, "asymmetry": 0.11}, "C12": {"Vzz_1e21_V_per_m2": 2.12, "asymmetry": 0.33}, "C13": {"Vzz_1e21_V_per_m2": 2.3, "asymmetry": 0.2}, "H1": {"Vzz_1e21_V_per_m2": 2.9, "asymmetry": 0.07, "isotope": "2H", "quadrupole_coupling_size_MHz": 0.2, "highest_NQR_line_MHz": 0.154}, "H2": {"Vzz_1e21_V_per_m2": 2.03, "asymmetry": 0.31, "isotope": "2H", "quadrupole_coupling_size_MHz": 0.141, "highest_NQR_line_MHz": 0.116}, "H3": {"Vzz_1e21_V_per_m2": 2.92, "asymmetry": 0.07, "isotope": "2H", "quadrupole_coupling_size_MHz": 0.202, "highest_NQR_line_MHz": 0.155}, "H4": {"Vzz_1e21_V_per_m2": 2.9, "asymmetry": 0.09, "isotope": "2H", "quadrupole_coupling_size_MHz": 0.2, "highest_NQR_line_MHz": 0.155}, "H5": {"Vzz_1e21_V_per_m2": 2.9, "asymmetry": 0.06, "isotope": "2H", "quadrupole_coupling_size_MHz": 0.2, "highest_NQR_line_MHz": 0.153}, "H6": {"Vzz_1e21_V_per_m2": 2.91, "asymmetry": 0.07, "isotope": "2H", "quadrupole_coupling_size_MHz": 0.201, "highest_NQR_line_MHz": 0.154}, "H7": {"Vzz_1e21_V_per_m2": 2.86, "asymmetry": 0.08, "isotope": "2H", "quadrupole_coupling_size_MHz": 0.197, "highest_NQR_line_MHz": 0.152}, "H8": {"Vzz_1e21_V_per_m2": 2.91, "asymmetry": 0.08, "isotope": "2H", "quadrupole_coupling_size_MHz": 0.201, "highest_NQR_line_MHz": 0.155}, "H9": {"Vzz_1e21_V_per_m2": 3.23, "asymmetry": 0.18, "isotope": "2H", "quadrupole_coupling_size_MHz": 0.223, "highest_NQR_line_MHz": 0.177}, "H10": {"Vzz_1e21_V_per_m2": 2.93, "asymmetry": 0.08, "isotope": "2H", "quadrupole_coupling_size_MHz": 0.202, "highest_NQR_line_MHz": 0.156}, "O": {"Vzz_1e21_V_per_m2": 13.7, "asymmetry": 0.57, "isotope": "17O", "quadrupole_coupling_size_MHz": 8.5, "highest_NQR_line_MHz": 2.41}, "N1": {"Vzz_1e21_V_per_m2": -5.69, "asymmetry": 0.64, "Vzz_axis": "at 53° to its shortest bond (to C)", "isotope": "14N", "quadrupole_coupling_size_MHz": 2.81, "highest_NQR_line_MHz": 2.56}, "N2": {"Vzz_1e21_V_per_m2": -5.96, "asymmetry": 0.29, "Vzz_axis": "at 88° to the line to its nearest atom, an H", "isotope": "14N", "quadrupole_coupling_size_MHz": 2.95, "highest_NQR_line_MHz": 2.43}}}, "structure": {"cell": {"a": 3.708, "b": 21.925, "c": 5.707, "beta": 93.43}, "sites": [["C", "2a", 0.0176, 0, 0.1252], ["C", "2a", 0.0371, 0.3944, 0.7582], ["C", "2a", 0.0912, 0.4409, 0.9244], ["C", "2a", 0.138, 0.9085, 0.4617], ["C", "2a", 0.1545, 0.3325, 0.8049], ["C", "2a", 0.1824, 0.0137, 0.3449], ["C", "2a", 0.249, 0.2358, 0.7618], ["C", "2a", 0.2427, 0.9684, 0.5121], ["C", "2a", 0.2696, 0.1755, 0.6863], ["C", "2a", 0.3978, 0.2523, 0.9863], ["C", "2a", 0.4169, 0.651, 0.938], ["C", "2a", 0.4333, 0.7108, 0.86], ["C", "2a", 0.4383, 0.1338, 0.8389], ["H", "2a", 0.0235, 0.5354, 1.0061], ["H", "2a", 0.1052, 0.825, 0.5546], ["H", "2a", 0.1563, 0.1621, 0.5145], ["H", "2a", 0.2177, 0.4301, 0.0953], ["H", "2a", 0.2693, 0.0599, 0.3846], ["H", "2a", 0.286, 0.6168, 0.8249], ["H", "2a", 0.3219, 0.7243, 0.6879], ["H", "2a", 0.373, 0.9784, 0.6827], ["H", "2a", 0.4281, 0.3403, 0.143], ["H", "2a", 0.4607, 0.0866, 0.7849], ["O", "2a", 0.2054, 0.8648, 0.6248], ["N", "2a", 0.0995, 0.2868, 0.6529], ["N", "2a", 0.3318, 0.3137, 0.0076]], "relaxed_in": "r²SCAN+rVV10", "starting_structure": "a measured one from the Crystallography Open Database"}, "ground_state": {"method": "r²SCAN+rVV10", "program": "dft", "energy_above_hull_meV_per_atom": 167, "magnetic_order": "none"}, "notes_on_the_results": {"notes": ["By Löwdin's projections, N1's p orbital along the axis of Vzz holds 1.51 electrons, and the two across it 1.23 each on average; N2's p orbital along the axis of Vzz holds 1.54 electrons, and the two across it 1.25 each on average. These counts move charge from anions to cations, so they compare only between sites with like neighbours, and to about 0.03 electron. In our tests such counts followed large changes of a gradient, but not always those of about 10%.", "Where the asymmetry is near 1, Vzz's sign and axis say little."]}, "run_times": {"this_property": ["r²SCAN+rVV10 single point with electric field gradients (52 atoms, 120 k-points): 27 s on 16 vCPUs (AMD EPYC).", "r²SCAN+rVV10 single point (52 atoms, 120 k-points): 40 s on 16 vCPUs (AMD EPYC).", "Together these used 18 vCPU-minutes."]}}